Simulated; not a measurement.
{"step": "CCHCC* → CHC* + C2*", "face": "IrAl(110)", "about": "Part of a network of reactions for the thermal atomic layer deposition of IrAl on itself. The slab was cut from the crystal at rev-vdW-DF2's lattice (a = 3.006 Å), and is 6.5 Å thick, with its lowest 50% of atoms held and Al and Ir outermost. In rev-vdW-DF2 it had the lowest surface energy, by only 1 to 3%, of 8 endings of 5 low-index faces that aren't polar, each in its smallest cell, at chemical potentials midway between those of the film's equilibria with its two neighbouring solids. In rev-vdW-DF2's tests of this slab with Cl, CO and an adatom, a finer k-mesh than the energies' moved an energy of adsorption by up to 0.04 eV (2.2%), a wider cell (where the site was the same) by 0.02 eV (1.0%), and more held layers by 0.08 eV (4.1%), where the percentages are of those energies' mean size.", "method": "Plane-wave PAW DFT in our DFT code. rev-vdW-DF2 made the structures and vibrations, from starts that learned potentials proposed, and r²SCAN+rVV10, optB88-vdW and RPBE are single points on those structures. optB88-vdW is close kin to rev-vdW-DF2, so their agreement shows little, and RPBE has no dispersion, so it binds large fragments too weakly. A star marks what is adsorbed. Each fragment is alone in its cell on a clean face, where a film that grows is crowded and rough. Energies are electronic, with no zero-point energy unless they say so. The slab is Al32Ir32, with its lowest 32 atoms held, in a cell of 1.02 nm² by 22.5 Å, with a dipole correction. Its k-mesh is 2×2 shifted for structures and 3×3 for energies, which are extrapolated from a Gaussian smearing of 0.2 eV. Each energy had a search for lower electronic states. rev-vdW-DF2's also tested for a magnet, and the other methods have spin only where it found one. Wavenumbers are with the slab held still, so by the reduced mass the stretch of a bond to one of its atoms is too low, by up to about half where that atom is much the lighter. Reactants and products are each at their lowest found, and apart, from runs that aren't among those timed here. Atoms count as bonded within 1.22 times the sum of their covalent radii plus 0.1 Å, and hollows of different stacking aren't told apart.", "search": "The learned potential PET-MAD began 18 scans and 40 guesses with the bonds half made, and refined the lowest, which it also tried at 24 other places. Another learned potential climbed from 32 copies of the lowest tops. DFT tried 4 of the lowest paths, and a lower one may exist. Moves between sites and conformers are taken to be faster than the step. One calculator jumped between all these structures, which is the likely cause of any warning on its trajectory's energy.", "known_errors": ["Against 15 barriers of small molecules on Ru, Rh, Ir and NiAl, derived from measurements (three are those of functionals that match molecular beams, one of them RPBE), the mean absolute error was 0.41 eV (46% of the mean size) in rev-vdW-DF2, 0.50 (55%) in r²SCAN+rVV10, 0.35 (39%) in optB88-vdW and 0.16 (18%) in RPBE. On average rev-vdW-DF2 put the 7 from the gas 0.56 eV (77%) too low, the 5 splittings on the surface 0.29 eV (31%) too low and the 3 recombinations 0.28 eV (22%) too high. In rev-vdW-DF2, 29 differences between them of over 0.2 eV (0.87 on average) were 58% off, and 86% had the right sign. So rev-vdW-DF2 missed our pass mark (0.2 eV and 25%, with differences under 50% off and 85% right in sign). RPBE met it. Trends between faces are barely tested. No measured case had a halogen, a precursor or a large ligand, or was on Mo or a silicide.", "A random 162 steps were searched again on PET-MAD alone, about three times as hard and from another seed. In rev-vdW-DF2 its top was over 0.1 eV lower (about 14% of a typical barrier) in 24, and that much higher in 11. Only 10 of the lower ones were converged saddles that lead to the products, and those were at most 0.5 eV lower.", "As a test of the program alone, VASP made r²SCAN+rVV10 single points on the same structures for 1099 steps of smaller fragments without spin. Its barriers differed from our DFT code's by a mean 0.004 eV (0.6% of their mean size), and by at most 0.03."], "outcome": "The top is a saddle that was converged on DFT's forces, with a negative curvature along its mode. DFT relaxations from its two sides gave the structures before and after it. Those could stop at 0.05 eV/Å, so either may be a shelf and no true minimum.", "top_above_the_reactants_eV": {"rev-vdW-DF2": 1.13, "r²SCAN+rVV10": 1.1, "optB88-vdW": 1.13, "RPBE": 1.24, "range": "0.14 eV, 12% of their mean size (0.03 eV without RPBE)"}, "reaction_energy_eV": {"rev-vdW-DF2": -0.16, "r²SCAN+rVV10": -0.38, "optB88-vdW": -0.18, "RPBE": -0.03, "range": "0.35 eV, 187% of their mean size (0.22 eV without RPBE)", "signs": "too near zero to tell"}, "rates": {"about": "By transition-state theory, at kT/h over the highest in free energy of the top and the two sides, with no tunnelling, diffusion or count of equivalent paths. Where two fragments meet, a constant is per site, and is to be multiplied by both coverages. The adsorbate's atoms vibrate harmonically on a rigid slab, with imaginary modes and those under 50 cm⁻¹ raised to that, which understates the entropy of what is loosely bound.", "°C": [200, 300, 400], "forward": {"rev-vdW-DF2_zero_point_change_to_the_top_eV": -0.06, "rev-vdW-DF2_prefactor_over_the_top_at_300_°C_per_s": "2.8e+12", "log10_rate_constant_per_s": {"rev-vdW-DF2": [0.9, 3.0, 4.4], "r²SCAN+rVV10": [1.3, 3.2, 4.6], "optB88-vdW": [1.0, 3.0, 4.5], "RPBE": [-0.2, 2.0, 3.6], "range": [1.5, 1.2, 1.0], "range_without_RPBE": [0.4, 0.2, 0.2]}}, "backward": {"rev-vdW-DF2_zero_point_change_to_the_top_eV": -0.03, "rev-vdW-DF2_prefactor_over_the_top_at_300_°C_per_s": "8.6e+12", "log10_rate_constant_per_s": {"rev-vdW-DF2": [-0.6, 1.8, 3.5], "r²SCAN+rVV10": [-2.5, 0.2, 2.1], "optB88-vdW": [-0.7, 1.7, 3.4], "RPBE": [-0.3, 2.1, 3.7], "range": [2.2, 1.9, 1.6], "range_without_RPBE": [1.9, 1.6, 1.4]}}}, "in_rev-vdW-DF2": {"apart": {"CCHCC*": "C to 1 Al and 2 Ir (×2); C to 1 Ir", "CHC*": "C to 2 Al and 1 Ir (×2)", "C2*": "C to 2 Al and 1 Ir (×2)"}, "along_the_path": {"before": {"eV_against_the_top_on_the_structures_mesh": -0.94, "parting_C2–C3_Å": 1.44, "bonded": "C to 2 Al and 1 Ir; C to 1 Al and 1 Ir; C to 1 Ir; C to 1 Al and 2 Ir"}, "top": {"eV_against_the_top_on_the_structures_mesh": 0.0, "parting_C2–C3_Å": 2.02, "bonded": "C to 2 Al and 1 Ir (×2); C to 1 Ir; C to 1 Al and 2 Ir"}, "after": {"eV_against_the_top_on_the_structures_mesh": -0.73, "parting_C2–C3_Å": 2.98, "bonded": "C to 2 Al and 1 Ir (×2); C to 1 Al and 1 Ir; C to 1 Al and 2 Ir"}}, "at_the_top": {"bonds_to_the_slab_Å": {"C1–Ir(s)": [1.99], "C1–Al(s)": [2.17, 2.22], "C2–Ir(s)": [2.06], "C2–Al(s)": [2.25, 2.26], "C3–Ir(s)": [2.17], "C5–Ir(s)": [2.01, 2.41], "C5–Al(s)": [2.08]}, "own_bonds_Å": {"C1–C2": 1.3, "C3–H4": 1.08, "C3–C5": 1.33}, "bader_charge_e": -1.95, "bader_charges_e": {"C1": -0.68, "C2": -0.57, "C3": -0.17, "H4": 0.14, "C5": -0.66}, "work_function_eV": {"clean": 5.22, "with_it": 4.89}, "d_band_centre_of_the_bonded_atoms_when_clean_eV": -1.69, "largest_move_of_a_slab_atom_Å": 0.23, "wavenumbers_cm-1": "390i 263 285 346 407 411 437 458 474 481 674 929 1392 1564 3174", "structure_Å": "C1 0.00 0.00 1.16; C2 -1.05 0.76 1.27; C3 -2.18 2.31 1.90; H4 -2.72 1.98 2.78; C5 -1.81 3.45 1.30; Al(s) -1.57 -0.96 -0.08; Al(s) 0.47 1.70 -0.10; Ir(s) 1.21 -0.87 -0.16; Ir(s) -2.31 1.58 -0.14; Al(s) -3.33 4.19 0.09; Ir(s) -0.55 4.00 -0.16"}}, "run_times": ["a search for a fragment's poses with the learned potential PET-MAD (69 atoms): 272 s on 16 vCPUs (Intel Xeon).", "a search for a step's saddles with the learned potential PET-MAD (69 atoms): 353 s on 16 vCPUs (Intel Xeon).", "rev-vdW-DF2 search for a saddle and its ends in our DFT code, with the learned potential PET-MAD choosing the steps, 2 runs (69 atoms): 234 to 410 s each on 16 vCPUs (AMD EPYC).", "rev-vdW-DF2 relaxation of a slab in our DFT code (64 atoms): 18 s on 16 vCPUs (AMD EPYC).", "rev-vdW-DF2 single point on a slab in our DFT code, with a search for lower electronic states, 3 runs (64 to 69 atoms): 18 to 252 s each on 16 vCPUs (AMD EPYC, Intel Xeon).", "r²SCAN+rVV10 single point on a slab in our DFT code, with a search for lower electronic states, 2 runs (64 to 69 atoms): 67 to 102 s each on 16 vCPUs (AMD EPYC).", "optB88-vdW single point on a slab in our DFT code, with a search for lower electronic states, 2 runs (64 to 69 atoms): 24 to 34 s each on 16 vCPUs (AMD EPYC).", "RPBE single point on a slab in our DFT code, with a search for lower electronic states, 2 runs (64 to 69 atoms): 18 to 73 s each on 16 vCPUs (AMD EPYC, Intel Xeon).", "searches for saddles and their ends with a learned potential, and not DFT (69 atoms): 24 s on one shared H100.", "rev-vdW-DF2 force constants of an adsorbate by finite differences in our DFT code (69 atoms): 373 s on 16 vCPUs (Intel Xeon)."]}